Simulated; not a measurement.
{"material": "amorphous Sr₄₉Si₄₁Y₁₀ oxide", "family": "silicate, aluminate and oxynitride glasses", "design": {"Al": 0, "Mg": 0, "Sr": 49, "La": 0, "Y": 10, "Sc": 0, "Ta": 0, "Ti": 0, "nitrogen": 0}, "nominal_atomic_percent": {"Sr": 19.92, "Si": 16.67, "Y": 4.07, "O": 59.35}, "method": "A learned potential (a NEP fitted to r²SCAN) cooled 16 melts of about 401 atoms from 3630 K at 7 K/ps in LAMMPS. Anions were kept from pairing in the melts, and any percentage of N in the name is of the anions. The densities and neighbours are the potential's, at 300 K, over the 16 that stayed amorphous. The mean coordination counts the anions around a cation, which lie within 2.1 Å of Si, 3.3 Å of Sr and 3 Å of Y. The neighbours are counted in the same way. The rest are means over small cells, which the potential quenched faster. r²SCAN in the DFT code relaxed the atoms without spin, in a cell whose volume the potential had set, and HSE06 was run on the result. A gap lies between a cell's highest filled and lowest empty levels at Γ, so tail and defect states count. The formation energy is from the elements' crystals and O₂ and N₂ molecules, with no correction. The quench is many orders of magnitude faster than any real melt's, and the glass has no hydrogen or pores, so a deposited film may be denser or lighter. This composition may crystallise or unmix when it is really melted.", "check_against_measurements": {"summary": "This method's density was compared with 56 measurements on bulk silicate, aluminate and oxynitride glasses, of which 23 were new after the potential's last refit. It was 4% low on average and 11% low at worst, in the only glass with Ta, and a change between two glasses was off by 3.7% (root mean square). Only one glass had Ti, and every one with nitrogen also had Mg, Sr, Sc, Y or La. The number density is the same quantity over the known mean mass, so it has the same errors. No deposited film was compared, and nor was any gap, formation energy or coordination number.", "properties": {"density": {"bar": "met", "least_change_taken_as_resolved": "8%"}, "number density": {"bar": "met", "least_change_taken_as_resolved": "8%"}}}, "density_g_per_cm3": {"mean": 3.822, "standard_error": 0.006}, "atoms_per_nm3": {"mean": 65.326, "standard_error": 0.113}, "mean_coordination": {"mean": 5.676, "standard_error": 0.01}, "formation_energy_ev_per_atom": {"mean": -3.246, "standard_error": 0.01}, "r2scan_gap_ev": {"mean": 4.362, "standard_error": 0.049}, "hse06_gap_ev": {"mean": 5.4, "standard_error": 0.042}, "each_glass_density_g_per_cm3": [3.803, 3.859, 3.801, 3.802, 3.846, 3.792, 3.827, 3.803, 3.841, 3.811, 3.798, 3.815, 3.815, 3.836, 3.872, 3.833], "neighbours": {"Si": {"O": {"number": 4.0, "distance_angstrom": 1.642}}, "Sr": {"O": {"number": 6.935, "distance_angstrom": 2.662}}, "Y": {"O": {"number": 6.385, "distance_angstrom": 2.345}}}, "small_cells": {"asked": 6, "relaxed": 6, "with_hse06": 6, "whose_relaxation_ended_early": 0, "with_crystalline_order": 0}, "run_times": ["a learned potential's quench at 7 K/ps in LAMMPS, 4 melts to a run, 4 runs (401 atoms): 2,297 to 4,951 s each on 4 vCPUs (AMD EPYC, Intel Xeon).", "a learned potential's quench of 6 small cells in LAMMPS (81 atoms): 337 s on 4 vCPUs (AMD EPYC).", "r²SCAN relaxation, 6 runs (79 to 81 atoms): 30 to 69 s each on 16 vCPUs (AMD EPYC, Intel Xeon).", "r²SCAN single point, 6 runs (79 to 81 atoms): 7 to 24 s each on 16 vCPUs (AMD EPYC, Intel Xeon).", "HSE06 single point, 6 runs (79 to 81 atoms): 25 to 35 s each on 16 vCPUs (Intel Xeon)."]}